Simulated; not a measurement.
{"formula": "KLiTiF6", "space_group": "P312", "property": "relaxed structure and formation energy", "method": {"name": "r²SCAN", "program": "our DFT code", "known_error": "On oxides and halides in our tests, it missed measured formation enthalpies by 0.07 eV per atom and volumes by 1% on average. Its competing phases and elements may have used any of our builds. Put on one zero, their energies agreed within 0.13 meV per atom in nine of ten, but about one magnetic run in fifty ended in another state."}, "notes": ["A learned potential took the relaxation's first steps, and DFT finished it. No distortion of lower symmetry was looked for, except any that an order of spins or orbitals brings, so the crystal may be unstable against one.", "The hull is built from a list of measured and predicted phases of these elements, in the same method. Most of those were relaxed by a learned potential and then loosely by DFT, which in a few left the potential's cell as it was.", "In our tests the cohesive energies of 22 transition metals missed by 0.4 eV per atom on average, and a compound carries its elements' errors in proportion.", "The formation energy is relative to bcc K, bcc Li, ω-Ti (lower in r²SCAN than its usual form) and F₂ molecules.", "Our list of phases has no other structure of this formula, so none was compared.", "The gap of a halide in r²SCAN is typically 25 to 35% too narrow, by our tests."], "values": {"formation_energy_eV_per_atom": -3.513, "energy_above_hull_meV_per_atom": 8, "cohesive_energy_eV_per_atom": 4.89, "band_gap_eV": 5.64, "gap_is_direct": false, "least_direct_gap_eV": 5.65, "density_g_per_cm3": 2.6, "volume_Å3_per_atom": 14.75, "magnetic_order": "none", "dimensions_of_bonding": 3, "is_polar": false, "nearest_neighbours_Å": {"Ti–F": 1.87, "Li–F": 2.02, "K–F": 2.65}, "neighbours": {"K": "6 F at 2.65 Å [KF₆ octahedron, angles 80 to 103°]", "Li": "6 F at 2.02 Å [LiF₆ octahedron, angles 76 to 97°]", "Ti": "6 F at 1.87 Å [TiF₆ octahedron, angles 83 to 97°]", "F": "1 Ti at 1.87 Å, 1 Li at 2.02 Å and 1 K at 2.65 Å"}, "shortest_distances_of_other_pairs_Å": {"Li–Ti": 3.0}, "lowest_mixture_of_other_formulas": [{"formula": "K2TiF6", "space_group": "P-3m1", "share_of_atoms": 0.5, "formation_energy_eV_per_atom": -3.534, "structure_is_from": "the Materials Project"}, {"formula": "Li2TiF6", "space_group": "P4_2/mnm", "share_of_atoms": 0.5, "formation_energy_eV_per_atom": -3.507, "structure_is_from": "the Materials Project"}], "energy_above_that_mixture_meV_per_atom": 8}, "structure": {"cell": {"a": 5.189, "c": 5.694}, "sites": [["K", "1a", 0, 0, 0], ["Li", "1d", "1/3", "2/3", 0.5], ["Ti", "1f", "2/3", "1/3", 0.5], ["F", "6l", 0.3892, 0.0207, 0.3122]], "relaxed_in": "r²SCAN", "before_relaxation": {"source": "a calculated one from the Alexandria database", "space_group": "P312", "cell": {"a": 5.31, "c": 5.696}, "sites": [["K", "1a", 0, 0, 0], ["Li", "1d", "1/3", "2/3", 0.5], ["Ti", "1f", "2/3", "1/3", 0.5], ["F", "6l", 0.3934, 0.0239, 0.3098]]}}, "repeats": [{"of": "relaxation and ground state", "report": ["VASP relaxed KLiTiF₆ again in r²SCAN, from our DFT code's structure but with its own starting spins, with VASP's own PAW files and energies of the elements. Our DFT code's values are in brackets.", "It has space group P312, with a = 5.189 Å (5.189 Å), c = 5.702 Å (5.694 Å), and no atom shifted by more than 0.004 Å within the cell.", "Formation energy: −3.529 eV per atom (−3.513).", "Volume: 14.77 Å³ per atom (14.75).", "Gap: 5.64 eV (5.64)."], "run_times": {"this_calculation": ["The learned potential PET-OMat, finite-difference Hessian to precondition DFT's relaxation (9 atoms): 14 s on 4 vCPUs (AMD EPYC)."]}}], "notes_on_the_results": {"notes": ["Through its 6 F, Li shares edges with 3 Ti. Through its 6 F, Ti shares edges with 3 Li. That count leaves out K.", "The relaxed crystal is itself among the listed phases, one from Alexandria.", "No moments survive from a start with parallel spins.", "The band gap is indirect, from a point near k = (0.29, 0, 0) to Γ. The least direct gap lies at a point near k = (0.26, 0, 0). Here k is in the reciprocal axes of the conventional cell."]}, "run_times": {"relaxation_and_ground_state": ["The learned potential PET-MAD, first guess at the structure, which DFT may not use (9 atoms): 12 s on 4 vCPUs (AMD EPYC).", "Our DFT code, r²SCAN single point, 2 runs (9 atoms): 7 s (81 k-points, spin-polarised) and 7 s (7×7×7 k-mesh) on 4 vCPUs (AMD EPYC).", "Our DFT code, r²SCAN relaxation (9 atoms, 81 k-points, 5 steps): 8 s on 4 vCPUs (AMD EPYC).", "Our DFT code, r²SCAN single point with band energies, 2 runs (9 atoms, 81 k-points): 7 s (bands at 36 k-points) and 10 s (bands at 66 k-points) on 4 vCPUs (AMD EPYC).", "Together these used 3.4 vCPU-minutes."]}}